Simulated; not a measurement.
{"formula": "LaO(O2)", "space_group": "Cmcm", "property": "phonon spectrum", "method": {"name": "harmonic phonons by finite displacements in r²SCAN", "program": "The DFT code for the forces and phonopy 4.13 for the dynamical matrices, with our own scripts for the force constants, their interpolation and the sums", "known_error": "In our tests of r²SCAN on magnetic insulators, mostly with a U, the highest optical frequency at Γ, without any longitudinal shift, was typically 1% from the measured one and at worst 35% (17 crystals), and the entropy, which lacks the spins' part, up to 22% too low (4). Those tests had phonopy's usual interpolation, and not this one, which hasn't been tested against measurement. It's least sure for the softest sound waves, which it can make too stiff or too soft, and so for the displacements, above all in layers, chains or molecules."}, "notes": ["The force constants are from frozen waves at 8 distinct wavevectors, on a superlattice that is at least 8 Å across. One further wave was calculated apart, and the interpolation doesn't use it.", "Its magnetic state has less symmetry than its space group, as has any distortion that comes with it, which can split modes, and where it makes two kinds of one named point, the softer is listed.", "The LO–TO splitting is from Born charges and ε∞ found by perturbation theory with PBEsol, on the crystal as relaxed in PBEsol, so the longitudinal modes and the highest frequency are less sure than the rest.", "On a superlattice under 10 Å across the displacements may be off by 5% or more, since it has few of the long waves on which they rest.", "The sums over the modes are given whether or not the crystal survives to each temperature, and leave out anharmonicity, thermal expansion and the spins' part.", "An instability between the calculated wavevectors could be missed, as could a weak one to a uniform strain.", "The Debye temperature is that of a Debye spectrum with the same mean frequency, and can lie far from the usual one, which rests on the sound waves.", "Wavevectors q are in the reciprocal axes of the conventional cell. After ≡ comes the shortest equivalent one.", "The remaining notes are on the crystal's structure and ground state.", "Where the moments lie on non-metals, the gap in r²SCAN can be far narrower than a hybrid functional's.", "r²SCAN can choose the wrong magnetic order, or give one to a crystal that really has none."], "caution": "The crystal's structure or ground state is in some doubt; see the notes after the results.", "structure": {"cell": {"a": 4.089, "b": 12.915, "c": 4.079}, "sites": [["La", "4c", 0, 0.1538, 0.25], ["O", "4c", 0, 0.741, 0.25], ["O", "8g", 0.1614, 0.4429, 0.25]], "relaxed_in": "r²SCAN", "starting_structure": "a calculated one from the Alexandria database"}, "values": {"has_imaginary_modes": false, "highest_frequency_cm-1": 1229, "optical_frequencies_at_gamma_cm-1": [64, 119, 121, 138, 144, 160, 191, 259, 276, 305, 316, 318, 323, 327, 327, 338, 400, 417, 453, 975, 1229], "frequencies_at_zone_boundary_cm-1": {"q = (1, 0, 0) ≡ (0, 1, 0)": [22, 63, 85, 92, 95, 96, 139, 152, 163, 207, 259, 283, 307, 314, 316, 317, 318, 327, 347, 400, 454, 527, 1039, 1227], "q = (0, 0, 1/2)": [77, 77, 92, 92, 109, 109, 147, 147, 162, 162, 281, 281, 304, 304, 339, 339, 359, 359, 398, 398, 419, 419, 1065, 1065], "q = (1, 0, 1/2) ≡ (0, 1, 1/2)": [87, 87, 95, 95, 107, 107, 133, 133, 165, 165, 291, 291, 299, 299, 339, 339, 346, 346, 400, 400, 426, 426, 1058, 1058], "q = (1/2, 1/2, 0)": [95, 101, 102, 105, 137, 146, 147, 183, 194, 210, 274, 293, 304, 312, 322, 332, 336, 340, 346, 360, 511, 513, 925, 1220], "q = (1/2, 1/2, 1/2)": [118, 118, 121, 121, 149, 149, 163, 163, 201, 201, 268, 268, 281, 281, 295, 295, 329, 329, 350, 350, 533, 533, 1024, 1024]}, "dispersion_cm-1": {"(ζ, 0, 0)": {"ζ = 0": [0, 0, 0, 64, 119, 138, 141, 144, 160, 191, 259, 276, 316, 317, 318, 323, 327, 327, 400, 417, 453, 484, 975, 1229], "ζ = 1/4*": [43, 66, 102, 113, 115, 142, 156, 168, 168, 191, 277, 283, 295, 315, 318, 321, 328, 330, 382, 387, 489, 504, 948, 1224], "ζ = 1/2*": [87, 102, 105, 109, 136, 147, 147, 185, 192, 210, 274, 296, 297, 312, 322, 332, 337, 339, 350, 358, 507, 517, 925, 1221], "ζ = 3/4*": [78, 84, 87, 102, 118, 149, 152, 157, 183, 187, 279, 281, 293, 310, 317, 320, 330, 343, 382, 423, 446, 501, 979, 1222], "ζ = 1": [22, 63, 85, 92, 95, 96, 139, 152, 163, 207, 259, 283, 307, 314, 316, 317, 318, 327, 347, 400, 454, 527, 1039, 1227]}, "(0, ζ, 0)": {"ζ = 0": [0, 0, 0, 64, 119, 121, 138, 160, 191, 191, 259, 276, 305, 317, 318, 323, 327, 327, 338, 400, 453, 512, 1017, 1229], "ζ = 1/4*": [8, 20, 28, 66, 117, 119, 138, 160, 181, 198, 259, 276, 305, 317, 318, 322, 325, 327, 340, 400, 453, 514, 1020, 1228], "ζ = 1/2*": [15, 39, 55, 73, 110, 113, 139, 162, 170, 203, 259, 279, 306, 317, 318, 319, 320, 327, 344, 400, 453, 520, 1028, 1228], "ζ = 3/4*": [20, 55, 76, 83, 101, 105, 139, 158, 163, 206, 259, 282, 307, 316, 317, 317, 318, 327, 346, 400, 454, 525, 1036, 1227], "ζ = 1": [22, 63, 85, 92, 95, 96, 139, 152, 163, 207, 259, 283, 307, 314, 316, 317, 318, 327, 347, 400, 454, 527, 1039, 1227]}, "(0, 0, ζ)": {"ζ = 0": [0, 0, 0, 64, 119, 121, 138, 144, 179, 191, 276, 305, 317, 318, 323, 327, 327, 329, 338, 400, 417, 453, 975, 1229], "ζ = 1/8*": [30, 36, 53, 65, 116, 120, 136, 150, 171, 188, 274, 305, 312, 318, 320, 322, 335, 343, 345, 396, 421, 448, 977, 1214], "ζ = 1/4*": [52, 67, 69, 92, 114, 117, 131, 153, 160, 180, 274, 301, 305, 310, 325, 329, 339, 356, 374, 389, 427, 436, 989, 1174], "ζ = 3/8*": [62, 78, 91, 98, 105, 122, 129, 147, 165, 168, 276, 290, 304, 305, 333, 341, 342, 375, 376, 401, 419, 427, 1019, 1121], "ζ = 1/2": [77, 77, 92, 92, 109, 109, 147, 147, 162, 162, 281, 281, 304, 304, 339, 339, 359, 359, 398, 398, 419, 419, 1065, 1065]}}, "density_of_states": {"bin_width_cm-1": 100, "percent_of_modes": [9, 31, 12, 29, 6, 3, 0, 0, 0, 3, 2, 2, 1]}, "mean_frequency_cm-1": 318, "mean_frequency_by_element_cm-1": {"La": 136, "O": 378}, "debye_temperature_of_the_mean_frequency_K": 609, "widest_gap_cm-1": 391, "branch_groups": [{"branches": 10, "range_cm-1": [0, 210], "kinetic_energy_percent": {"La": 58, "O": 42}}, {"branches": 12, "range_cm-1": [255, 533], "kinetic_energy_percent": {"O": 98}}, {"branches": 2, "range_cm-1": [924, 1229], "kinetic_energy_percent": {"O": 100}}], "zero_point_energy_meV_per_atom": 59.1, "vibrational_free_energy_meV_per_atom": {"50 K": 59, "100 K": 57, "200 K": 45, "298 K": 24, "600 K": -76, "1000 K": -265}, "vibrational_entropy_J_per_K_mol_atoms": {"50 K": 1.8, "100 K": 6.5, "200 K": 16.1, "298 K": 23.6, "600 K": 39.0, "1000 K": 51.2}, "isochoric_heat_capacity_J_per_K_mol_atoms": {"50 K": 4.0, "100 K": 10.1, "200 K": 17.3, "298 K": 20.2, "600 K": 23.3, "1000 K": 24.3}, "isochoric_specific_heat_at_298_K_J_per_g_K": 0.433, "mean_on_site_force_constant_N_per_m": {"La": 185, "O": 202}, "rms_displacement_along_one_axis_at_298_K_Å": {"La": 0.075, "O": 0.106}, "rms_displacement_along_one_axis_at_0_K_Å": {"La": 0.033, "O": 0.064}, "rms_displacement_by_axis_at_298_K_Å": {"La": {"a": 0.071, "b": 0.081, "c": 0.072}, "O": {"a": 0.11, "b": 0.113, "c": 0.096}}}, "ground_state": {"method": "r²SCAN", "program": "dft", "energy_above_hull_meV_per_atom": 59, "magnetic_order": "antiferromagnetic", "kind_of_order_is_decided_in_this_method": false}, "notes_on_the_results": {"notes": ["For the interpolation, each force constant, apart from the dipoles' part, which is summed by Ewald's method, is shared among its pair's periodic images, with weights that fall as the seventh power of their distance, and the shares are then adjusted to meet Born and Huang's conditions of rotational invariance and zero stress. That leaves the modes at the superlattice's own wavevectors as they were calculated.", "Calculated apart, the lowest mode is 31 cm⁻¹ at q = (1/6, 1/6, 0), where the interpolation gives 30.", "The optical frequencies at Γ are without the shift of the longitudinal modes, which takes none above the highest.", "The zone's boundary is listed only where a wave doubles the cell. The softest mode there has 75% of its kinetic energy on La and 25% on O, and moves the atoms mostly along a.", "The forces are those of its calculated antiferromagnetic order at 0 K.", "The dispersion's lines are in the reciprocal axes of the conventional cell, and run from Γ up to the wave that doubles the primitive cell. A point with * is interpolated, which is least sure for the lowest branches, and can make a real mode imaginary, or an imaginary one real. At ζ = 0 the longitudinal modes have their shift for that direction. On a superlattice under 10 Å across, a low mode with * can be off by half or more, as one was in our test of HfVGe. The moments make some equivalent directions unlike. Each line is only one of those, and its indices don't say which.", "The remaining notes are on the crystal's structure and ground state.", "The crystal's relaxation began in space group P2_1/m with 8 atoms in the primitive cell, and ended within 0.03 Å of the higher symmetry of space group Cmcm.", "The magnetic order is undecided, since the lowest states are too close to rank with confidence.", "The gap depends on the order: in r²SCAN and on the same k-points, another state, with a net moment of 1.0 μB per formula unit, has a gap that is 0.27 eV narrower."]}, "run_times": {"this_property": ["r²SCAN single point, 74 runs (spin-polarised): from 16 s (16 atoms, 252 k-points) to 2.7 min (96 atoms, 42 k-points) on 16 vCPUs (AMD EPYC), summing to 66 min.", "PBEsol single point (16 atoms, 50 k-points, spin-polarised): 12 s on 4 vCPUs (AMD EPYC).", "PBEsol single point, 2 runs (16 atoms, spin-polarised): 9 s (192 k-points) and 10 s (256 k-points) on 16 vCPUs (AMD EPYC).", "PBEsol relaxation (16 atoms, 96 k-points, spin-polarised, 8 steps): 14 s on 16 vCPUs (AMD EPYC).", "PBEsol single point with band energies, 3 runs (16 atoms, 192 k-points, spin-polarised): from 9 s (bands at 38 k-points) to 31 s (bands at 192 k-points) on 16 vCPUs (AMD EPYC), summing to 49 s.", "PBEsol DFPT permittivity and Born charges with their ground state (16 atoms, 192 k-points, 256-point k-mesh for the field's response in a reduced basis, 864-point k-mesh for the sum of the electric susceptibility, spin-polarised): 5.7 min on 16 vCPUs (AMD EPYC).", "phonopy, phonon spectrum and thermal properties from given force constants (8 atoms): 3 s on 4 vCPUs (Intel Xeon).", "phonopy, phonon spectrum and thermal properties from given force constants (8 atoms): 12 s on 1 vCPU (Intel Xeon).", "phonopy, phonon density of states from given force constants (8 atoms): 5 s on 1 vCPU (Intel Xeon).", "phonopy, phonon dispersion from given force constants (8 atoms): 1 s on 1 vCPU (Intel Xeon).", "Together these used 19 vCPU-hours."]}}